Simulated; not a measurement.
{"formula": "Sr3Ge2P4", "space_group": "P2_1/c", "property": "lattice thermal conductivity", "of": {"temperature_K": 600}, "method": {"name": "the phonons' Boltzmann equation with three-phonon, four-phonon and isotope scattering, and wave-like tunnelling between branches, on forces from r²SCAN+rVV10", "program": "The DFT code, phono3py 4.13 and FourPhonon 1.3, with our own scripts for the force constants", "known_error": "In our test of r²SCAN near 300 K on 44 crystals that are bonded in three dimensions, it lay typically 13% above single crystals' measured values and 50% above polycrystals', and one in ten was off by a factor of 2."}, "notes": ["The conductivity is a mean over directions, for the perfect lattice as it is at 0 K, whether or not that survives to this temperature.", "The force constants were fitted to the forces in 70 randomly displaced supercells, with Born charges found by perturbation theory with r²SCAN.", "The strongest bonds set the cubic forces' share, which says little of a loosely held atom.", "The carriers' medians are weighted by the heat that each mode carries, and that of the free path needn't be the product of the other two. These medians follow whichever modes still carry the heat, so more scattering can raise them.", "Branches are counted from the lowest at each wavevector.", "The phonons' mesh has 147 wavevectors, and a listed mode's share of the heat is that of all its equivalent wavevectors together. The modes nearest Γ also stand for the longer waves that the mesh misses, so their shares, and those of the lowest frequencies, depend on the mesh.", "Tunnelling between branches is in the conductivity, and is left out of the shares of the heat and of the medians.", "An element's sites are numbered in the order in which the structure lists them.", "Wavevectors q are in the reciprocal axes of the conventional cell.", "The remaining notes are on the crystal's structure and ground state.", "The gap in r²SCAN+rVV10 is typically 20 to 30% too narrow, by our tests."], "values": {"conductivity_W_per_m_K": 2.3, "conductivity_by_axis_W_per_m_K": {"a": 2.2, "b": 2.1, "c": 2.6}, "isotopically_pure_conductivity_W_per_m_K": 2.3, "conductivity_in_100_nm_grains_W_per_m_K": 1.7, "conductivity_by_axis_within_one_100_nm_grain_W_per_m_K": {"a": 1.6, "b": 1.5, "c": 1.9}, "frequency_below_which_heat_is_carried_in_100_nm_grains_cm-1": {"50%": 52, "90%": 96}, "percent_of_heat_by_the_lowest_three_branches_in_100_nm_grains": 53, "lattice_thermal_diffusivity_mm2_per_s": 1.4, "isochoric_heat_capacity_MJ_per_m3_K": 1.61, "heat_carriers": {"median_free_path_nm": 32, "median_speed_km_per_s": 2.6, "median_lifetime_ps": 10, "percent_of_heat_capacity_that_carries_half_the_heat": 0.75}, "frequency_below_which_heat_is_carried_cm-1": {"50%": 46, "90%": 85}, "percent_of_heat_by_frequency_cm-1": {"0 to 20": 4, "20 to 40": 37, "40 to 60": 30, "60 to 80": 17, "80 to 100": 6, "100 to 120": 2, "over 120": 4}, "percent_of_heat_by_branch": {"1": 27, "2": 17, "3": 18, "4": 6, "5": 10, "6": 5, "7 to 108": 17}, "modes_that_carry_the_most_heat": [{"branch": 3, "at": "q = (0, 0, 1/7)", "equivalent_wavevectors": 2, "frequency_cm-1": 34, "speed_km_per_s": 4.7, "lifetime_ps": 36, "percent_of_heat": 4.8}, {"branch": 1, "at": "q = (0, 1/3, 0)", "equivalent_wavevectors": 2, "frequency_cm-1": 17, "speed_km_per_s": 2.8, "lifetime_ps": 84, "percent_of_heat": 3.6}, {"branch": 1, "at": "q = (1/7, 1/3, 0)", "equivalent_wavevectors": 4, "frequency_cm-1": 24, "speed_km_per_s": 2.6, "lifetime_ps": 55, "percent_of_heat": 3.5}, {"branch": 3, "at": "q = (1/7, 0, 0)", "equivalent_wavevectors": 2, "frequency_cm-1": 33, "speed_km_per_s": 4.7, "lifetime_ps": 27, "percent_of_heat": 3.4}, {"branch": 1, "at": "q = (0, 1/3, 1/7)", "equivalent_wavevectors": 4, "frequency_cm-1": 24, "speed_km_per_s": 2.5, "lifetime_ps": 46, "percent_of_heat": 2.8}, {"branch": 3, "at": "q = (0, 1/3, 0)", "equivalent_wavevectors": 2, "frequency_cm-1": 31, "speed_km_per_s": 4.6, "lifetime_ps": 21, "percent_of_heat": 2.5}, {"branch": 5, "at": "q = (1/7, 1/3, −1/7)", "equivalent_wavevectors": 4, "frequency_cm-1": 50, "speed_km_per_s": 4.8, "lifetime_ps": 10, "percent_of_heat": 2.3}, {"branch": 2, "at": "q = (1/7, 0, −1/7)", "equivalent_wavevectors": 2, "frequency_cm-1": 22, "speed_km_per_s": 2.6, "lifetime_ps": 52, "percent_of_heat": 2.2}], "heat_capacity_weighted_anharmonic_linewidth_percent_of_frequency": 2.7, "cubic_forces_at_classical_thermal_displacements_percent_of_harmonic": 26, "four_phonon_percent_of_heat_carrying_phonons_scattering": 8, "tunnelling_percent_of_conductivity": 14}, "structure": {"cell": {"a": 7.447, "b": 18.101, "c": 7.25, "beta": 112.02}, "sites": [["Sr", "4e", 0.2163, 0.1845, 0.0108], ["Sr", "4e", 0.2566, 0.0645, 0.5118], ["Sr", "4e", 0.261, 0.5581, 0.5051], ["Ge", "4e", 0.212, 0.6274, 0.0263], ["Ge", "4e", 0.3138, 0.7411, 0.9088], ["P", "4e", 0.0105, 0.5604, 0.7577], ["P", "4e", 0.048, 0.6853, 0.2187], ["P", "4e", 0.4904, 0.5685, 0.2374], ["P", "4e", 0.4959, 0.7006, 0.718]], "relaxed_in": "r²SCAN+rVV10", "starting_structure": "a measured one from the Crystallography Open Database"}, "ground_state": {"method": "r²SCAN+rVV10", "program": "dft", "energy_above_hull_meV_per_atom": 0, "magnetic_order": "none"}, "notes_on_the_results": {"notes": ["The conductivity would be 8% higher without four-phonon scattering, and 1% higher in the relaxation-time approximation.", "Our own correction for the longest sound waves, which phono3py's mesh samples poorly, gives 14% of the conductivity.", "The grains' walls are taken to scatter every phonon. The conductivity in grains includes 0.32 W/(m K) of tunnelling, which was calculated again with the walls' scattering added to the modes' widths. The values by axis within one grain include tunnelling.", "Tunnelling isn't calculated again for the mean values without four-phonon scattering and with one isotope of each element, but is held at 0.32 W/(m K).", "By the fitted force constants, the lowest optical mode at Γ is 48 cm⁻¹, with 41% of its kinetic energy on Sr (32% on Sr1), 37% on Ge (24% on Ge2 and 13% on Ge1) and 21% on P (10% on P4); and the lowest mode of the waves that double the cell, at q = (0, 1/2, 0), is 25 cm⁻¹, with 51% of its kinetic energy on Sr (18% on Sr1 and 17% on Sr2), 27% on Ge (14% on Ge2 and 13% on Ge1) and 23% on P. Under 40 cm⁻¹ the fit can be off by tens of cm⁻¹, and can hide a weak instability. A mode can be low because its atoms are heavy, so these shares needn't show which atom is held most loosely.", "A separate calculation of its harmonic spectrum, by frozen waves, found no imaginary mode at its own wavevectors."]}, "run_times": {"this_property": ["Drawing of randomly displaced supercells: 4 s on 4 vCPUs (Intel Xeon).", "r²SCAN+rVV10 single point, 36 runs: from 25 s to 2.3 min (both of those: 180 atoms, 2 k-points) on 16 vCPUs, summing to 30 min.", "r²SCAN+rVV10 single point, 7 runs: from 3 s (108 atoms, 2 k-points) to 6 s (180 atoms, 2×2×2 k-mesh) on one H100 GPU, summing to 30 s.", "r²SCAN+rVV10 single point, 31 runs: from 32 s (108 atoms, 2 k-points) to 4.5 min (144 atoms, 2 k-points) on 4 vCPUs, summing to 46 min.", "r²SCAN DFPT permittivity and Born charges with their ground state (36 atoms, 24 k-points, further k-points of its own for the field's response): 6.1 min on 16 vCPUs (AMD EPYC).", "phono3py and FourPhonon, phonon Boltzmann transport with three-phonon scattering and randomly sampled four-phonon processes, after a fit of force constants to given forces (36 atoms, 147 three-phonon q-points): 16 min on 16 vCPUs (Intel Xeon).", "Together these used 17 vCPU-hours and 30 s of an H100."]}}